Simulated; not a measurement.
{"step": "SiH3N(CH3)2* → N(CH3)2* + SiH3*", "covered_by": "Br*, 12 in the cell, or 7.9 a nm²", "face": "TaSi₂(10-12)", "about": "Part of a network of reactions for the thermal atomic layer deposition of TaSi2 on itself. The slab was cut from the crystal at rev-vdW-DF2's lattice (a = 4.800, c = 6.586 Å), and is 7.6 Å thick, with its lowest 52% of atoms held and Si outermost. In rev-vdW-DF2 it had the lowest surface energy of 24 endings of 6 low-index faces that aren't polar, each in its smallest cell, at chemical potentials midway between those of the film's equilibria with its two neighbouring solids. In rev-vdW-DF2's tests of this slab with Cl, CO and an adatom, a finer k-mesh than the energies' moved an energy of adsorption by up to 0.009 eV (0.6%), a wider cell (where the site was the same) by 0.01 eV (0.7%), and more held layers by 0.06 eV (3.8%), where the percentages are of those energies' mean size.", "method": "Plane-wave PAW DFT in our DFT code. rev-vdW-DF2 made the structures and vibrations, from starts that learned potentials proposed, and r²SCAN+rVV10, optB88-vdW and RPBE are single points on those structures. optB88-vdW is close kin to rev-vdW-DF2, so their agreement shows little. RPBE has no dispersion, so it binds large fragments too weakly, to the slab and to each other. A star marks what is adsorbed. Energies are electronic, with no zero-point energy unless they say so. PET-MAD ran with D3 dispersion. The slab is Ta27Si60, with its lowest 45 atoms held, in a cell of 1.53 nm² by 27.5 Å, with a dipole correction. Its k-mesh is 2×2 shifted for structures and 3×3 shifted for energies, which are extrapolated from a Gaussian smearing of 0.2 eV. Each energy had a search for lower electronic states. rev-vdW-DF2's also tested for a magnet, and the other methods have spin only where it found one. In a bond or a structure the slab's atoms are marked (s) and the layer's (l), and z is from the slab's highest atom under the layer alone. Atoms count as bonded within 1.22 times the sum of their covalent radii plus 0.1 Å, and hollows of different stacking aren't told apart. Wavenumbers are with the slab held still, so by the reduced mass the stretch of a bond to one of its atoms is too low, by up to about half where that atom is much the lighter. The layer is held still too, so the stretch of a heavy atom's bond to one of its light atoms can be several times too low. The layer's copies are spectators, and whatever the equation names is added to them. Every structure has that same count, which stay whole on the slab but are arranged anew, and its energy is taken against the layer alone, as its own search arranged it, which needn't be the lowest way. What is added can squeeze the spectators into the rest of a small cell, which can cost more than on a wide face at this coverage. Only a metal atom that is added, bare or in a complex, may bond to spectators, and not if one of its ligands is their like. Any other bond to one counts as another species, and so as another step. Whether such a layer would form, or last at a process's temperature, isn't tested here. Each reactant and product is at its lowest found, in a cell of its own with the whole layer. But SiH3N(CH3)2* was sought by landing the free molecule, so a lower form may lie behind a barrier. A path may pass through such a form, and the values still count from the given one.", "the_layer_alone_in_rev-vdW-DF2": {"copies_by_their_bonds": {"Br to 1 Si and 1 Ta": 6, "Br to 1 Si": 5, "Br to 1 Ta": 1}, "it_rebuilds_the_face": "It moves atoms of the slab by up to about 1.4 Å."}, "search": "The learned potential PET-MAD began 18 scans and 40 guesses with the bonds half made, tried tops in 80 further arrangements of the spectators, and refined the lowest. DFT tried 2 of its lowest paths, and a lower one may exist. Moves between sites, of the spectators too, are taken to be faster than the step.", "known_errors": ["Against 15 barriers of small molecules on Ru, Rh, Ir and NiAl, derived from measurements (three are those of functionals that match molecular beams, one of them RPBE), the mean absolute error was 0.41 eV (46% of the mean size) in rev-vdW-DF2, 0.50 (55%) in r²SCAN+rVV10, 0.35 (39%) in optB88-vdW and 0.16 (18%) in RPBE. On average rev-vdW-DF2 put the 7 from the gas 0.56 eV (77%) too low, the 5 splittings on the surface 0.29 eV (31%) too low and the 3 recombinations 0.28 eV (22%) too high. In rev-vdW-DF2, 29 differences between them of over 0.2 eV (0.87 on average) were 58% off, and 86% had the right sign. So rev-vdW-DF2 missed our pass mark (0.2 eV and 25%, with differences under 50% off and 85% right in sign). RPBE met it. Trends between faces are barely tested. No measured case had a halogen, a precursor or a large ligand, or was on Mo or a silicide.", "That check is of clean faces. Among spectators only two values were checked, water's binding among O on Ru and CO's barrier to burning among O on Rh (with 0.44 of a layer, against the measured 0.5), and the mean absolute error was 0.18 eV (20% of the mean size) in rev-vdW-DF2, 0.33 (37%) in r²SCAN+rVV10, 0.18 (21%) in optB88-vdW and 0.27 (30%) in RPBE. These are too few for a pass.", "A lower arrangement may exist. A fragment that is no step's reactant has seldom had such a start.", "Of 161 random states and tops on covered faces, a search twice as long from another seed found one lower by over 0.1 eV for 29 (18%), by 1.12 eV at most, and only a higher one for 25. It found one for 1 of the 2 that had none.", "In 14 random cases with no spin in the narrower cells, VASP's r²SCAN+rVV10 gave the saddles' heights over their two ends within 0.008 eV of this program's on average (1.0% of their mean size), and 0.04 eV at worst."], "outcome": "The top is a saddle that was converged on DFT's forces, with a negative curvature along its mode. DFT relaxations from its two sides gave the structures before and after it. Those could stop at 0.05 eV/Å, so either may be a shelf and no true minimum.", "top_above_the_reactants_eV": {"covered": {"rev-vdW-DF2": 3.47, "r²SCAN+rVV10": 3.66, "optB88-vdW": 3.88, "RPBE": 4.95, "range": "1.48 eV, 37% of their mean size (0.41 eV without RPBE)"}, "clean": {"rev-vdW-DF2": 0.3, "r²SCAN+rVV10": 0.37, "optB88-vdW": 0.31, "RPBE": 0.34}}, "top_above_the_free_molecule_eV": {"covered": {"rev-vdW-DF2": 3.07, "r²SCAN+rVV10": 3.25, "optB88-vdW": 3.34, "RPBE": 5.15, "range": "2.08 eV, 56% of their mean size (0.27 eV without RPBE)", "signs": "agree"}, "clean": {"rev-vdW-DF2": -1.36, "r²SCAN+rVV10": -1.46, "optB88-vdW": -1.17, "RPBE": -0.17}}, "rise_of_the_top_from_the_clean_face_eV": {"rev-vdW-DF2": 4.43, "r²SCAN+rVV10": 4.71, "optB88-vdW": 4.51, "RPBE": 5.32, "range": "0.89 eV, 19% of their mean size (0.28 eV without RPBE)", "signs": "agree"}, "rates": {"about": "By transition-state theory, at kT/h over the highest in free energy of the top and the two sides, with no tunnelling, diffusion or count of equivalent paths. Where two fragments meet, a constant is per site, and is to be multiplied by both coverages. The adsorbate's atoms vibrate harmonically on a rigid slab, with imaginary modes and those under 50 cm⁻¹ raised to that, which understates the entropy of what is loosely bound. They leave out the layer's own vibrations and the entropy of its arrangements. The products apart have no energy here, so no rise to them is counted.", "°C": [200, 300, 400], "forward": {"rev-vdW-DF2_zero_point_change_to_the_top_eV": 0.03, "rev-vdW-DF2_prefactor_over_the_top_at_300_°C_per_s": "2.1e+09", "log10_rate_constant_per_s": {"rev-vdW-DF2": [-27.9, -21.4, -16.9], "r²SCAN+rVV10": [-29.9, -23.1, -18.4], "optB88-vdW": [-32.2, -25.1, -20.0], "RPBE": [-43.6, -34.4, -28.0], "range": [15.7, 13.0, 11.1], "range_without_RPBE": [4.3, 3.7, 3.1]}}, "from_the_gas": {"about": "Of an ideal gas that is trapped at every collision, and then either leaves or takes this step, on 15 sites a nm². It assumes a free way to where the path begins, which may be a ready hole in the layer, so the real chance may be orders of magnitude lower.", "collisions_per_site_and_s_at_10_Pa": [9300.0, 8500.0, 7800.0], "log10_chance_per_collision_if_the_way_in_is_free": {"rev-vdW-DF2": [-40.3, -34.5, -30.3], "r²SCAN+rVV10": [-42.2, -36.0, -31.6], "optB88-vdW": [-43.2, -36.8, -32.3], "RPBE": [-62.4, -52.7, -45.8], "range": [22.1, 18.2, 15.5], "range_without_RPBE": [2.9, 2.3, 2.0]}}}, "in_rev-vdW-DF2": {"apart": {"SiH3N(CH3)2*": "it lies clear of the slab", "SiH3*": "Si to 1 Si"}, "along_the_path": {"before": {"eV_against_the_top_on_the_structures_mesh": -0.02, "parting_N5–Si10_Å": 1.98, "bonded": "N to 1 Si; Si to 2 Si and 1 Ta; H to 1 Ta"}, "top": {"eV_against_the_top_on_the_structures_mesh": 0.0, "parting_N5–Si10_Å": 2.19, "bonded": "N to 1 Si; Si to 2 Si and 1 Ta; H to 1 Ta"}, "after": {"eV_against_the_top_on_the_structures_mesh": -0.18, "parting_N5–Si10_Å": 2.92, "bonded": "N to 1 Si; Si to 2 Si and 1 Ta; H to 1 Ta"}}, "at_the_top": {"bonds_to_the_slab_Å": {"N5–Si(s)": [1.9], "Si10–Si(s)": [2.45, 2.48], "Si10–Ta(s)": [2.72], "H11–Ta(s)": [1.84]}, "own_bonds_Å": {"C1–N5": 1.48, "N5–C6": 1.49, "N5–Si10": 2.19, "Si10–H11": 1.76, "Si10–H12": 1.48, "Si10–H13": 1.51}, "bader_charge_e": -0.53, "bader_charges_e": {"C1": 0.3, "N5": -1.4, "C6": 0.29, "Si10": 1.82}, "work_function_eV": {"the_layer_alone": 5.26, "with_it": 4.89}, "wavenumbers_cm-1": "66 139 164 200 240 259 277 301 335 363 422 428 539 547 659 778 877 886 950 998 1065 1091 1117 1187 1380 1412 1414 1429 1445 1452 1636 2047 2205 2926 2932 2993 3001 3039 3065", "to_the_nearest_spectators_Å": ["H4–Br(l) 2.76", "H7–Br(l) 2.95", "C1–Br(l) 3.12"], "structure_Å": "C1 0.00 0.00 2.37; H2 0.67 -0.36 3.16; H3 -0.07 -0.77 1.59; H4 -1.00 0.17 2.80; N5 0.50 1.29 1.84; C6 0.51 2.18 3.03; H7 -0.51 2.37 3.39; H8 1.08 1.66 3.82; H9 1.01 3.14 2.83; Si10 2.29 1.97 0.80; H11 2.67 0.42 0.05; H12 3.25 1.76 1.91; H13 1.58 3.28 1.01; Si(s) -0.02 1.69 0.06; Ta(s) 2.21 0.85 -1.68; Si(s) 3.16 3.43 -1.02; Br(l) -3.09 -0.64 1.19; Br(l) -3.20 2.59 2.19; Br(l) 2.59 -1.63 1.73"}}, "notes": ["SiH3N(CH3)2* is bound differently on the clean face (N to 1 Si; Si to 1 Si and 2 Ta; H to 1 Ta (×2)), so the two faces' values are of unlike states.", "In RPBE the reactant lies above the free molecule at this structure, so barriers and rates from that state mean little there."], "doubts": ["Some of these results are doubtful; see the notes after them."], "notes_on_the_results": {"doubts": ["SiH3N(CH3)2*, with the layer, moves an atom of the slab by about 1.36 Å, so it doesn't simply lie on the face as that was cut.", "In rev-vdW-DF2 2 of 5 starts of SiH3N(CH3)2* didn't stay as they were. The lowest of those became SiH2N(CH3)2* + H*, 0.55 eV above the given state, which may be short-lived.", "On PET-MAD 12 of 112 starts of SiH3N(CH3)2* broke up, so it may split where it reaches the slab, as most of those starts put it in a ready hole in the layer. Its state is only the lowest that stayed whole.", "In rev-vdW-DF2 1 of 3 starts of SiH3N(CH3)2* on the clean face didn't stay as they were. The lowest of those became SiH2N(CH3)2* + H*, 0.13 eV above the given state, which may be short-lived.", "SiH3*, with the layer, moves an atom of the slab by about 1.19 Å, so it doesn't simply lie on the face as that was cut.", "In rev-vdW-DF2 3 of 4 starts of SiH3* didn't stay as they were. The lowest of those moved an atom of the surface by 2.0 Å, 0.61 eV below the given state, which may be short-lived.", "On a rigid slab the saddle has no imaginary mode, so its lowest one is left out of the rates.", "The top, with the layer, moves an atom of the slab by about 1.17 Å, so it doesn't simply lie on the face as that was cut."]}, "run_times": ["a search for a fragment's layers with the learned potential PET-MAD (109 atoms): 3,110 s on 16 vCPUs (AMD EPYC).", "anneals by molecular dynamics, and relaxations with a learned potential, and not DFT (99 atoms): 97 s on one shared H100.", "relaxations with a learned potential, and not DFT (99 atoms): 2 s on one shared H100.", "rev-vdW-DF2 relaxation of a slab in our DFT code, 5 runs (99 atoms): 123 to 202 s each on 16 vCPUs (AMD EPYC, Intel Xeon).", "rev-vdW-DF2 single point on a slab in our DFT code, with a search for lower electronic states, 4 runs (99 to 112 atoms): 35 to 465 s each on 16 vCPUs (AMD EPYC).", "a search for a fragment's poses with the learned potential PET-MAD (100 atoms): 940 s on 16 vCPUs (AMD EPYC).", "a search for a step's saddles with the learned potential PET-MAD, 2 runs (100 to 112 atoms): 526 to 1,610 s each on 16 vCPUs (AMD EPYC, Intel Xeon).", "a search for a fragment's poses among spectators with the learned potential PET-MAD (112 atoms): 1,562 s on 16 vCPUs (Intel Xeon).", "rev-vdW-DF2 search for a saddle and its ends in our DFT code, with the learned potential PET-MAD choosing the steps, 2 runs (112 atoms): 633 to 12,278 s each on 16 vCPUs (Intel Xeon).", "r²SCAN+rVV10 single point on a slab in our DFT code, with a search for lower electronic states, 2 runs (99 to 112 atoms): 582 to 790 s each on 16 vCPUs (Intel Xeon).", "optB88-vdW single point on a slab in our DFT code, with a search for lower electronic states, 2 runs (99 to 112 atoms): 134 to 145 s each on 16 vCPUs (Intel Xeon).", "RPBE single point on a slab in our DFT code, with a search for lower electronic states, 2 runs (99 to 112 atoms): 66 to 114 s each on 16 vCPUs (AMD EPYC, Intel Xeon).", "rev-vdW-DF2 relaxation of a held top in our DFT code, with the learned potential PET-MAD choosing the steps (112 atoms): 128 s on 16 vCPUs (AMD EPYC).", "rev-vdW-DF2 force constants of an adsorbate by finite differences in our DFT code, 3 runs (112 atoms): 620 to 901 s each on 16 vCPUs (Intel Xeon)."]}